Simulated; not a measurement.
{"formula": "RbReO4", "space_group": "I4_1/a", "property": "Seebeck coefficient against doping and temperature", "of": {"carriers": "holes"}, "method": {"name": "Boltzmann equation at a constant relaxation time, on r²SCAN's bands with spin–orbit coupling", "program": "The DFT code and BoltzTraP2 26.3.1", "known_error": "In our only tests with gaps over 1 eV in r²SCAN, on three oxides and TiCoSb, whose gaps reach 2.2 eV, it fell short of all 14 measured coefficients, typically by a third."}, "notes": ["BoltzTraP2 interpolated the bands from 51 k-points that symmetry leaves distinct, and misses further points near the edges by about 2 meV.", "Each mass is that of one parabolic band with as many holes and the same conductivity or Seebeck coefficient.", "The values without an axis are for grains of all orientations side by side.", "While one sign of carrier conducts, the coefficient depends on how the relaxation time changes with energy, and not on its length. The second set of values has scattering in proportion to the density of states, which in doped crystals missed measurements by more, nearly always falling short, and sometimes had the wrong sign.", "Doping only moves the Fermi level in the static crystal's bands, which is crude at 10²¹ per cm³. Phonon drag and polarons are left out, and whether the crystal can be so doped or so heated isn't calculated.", "The remaining notes are on the crystal's structure and ground state.", "The gap in r²SCAN is typically 20 to 30% too narrow, by our tests."], "caution": "Some of these results are doubtful; see the notes after them.", "values": {"net_doping_per_cm3": [1e+18, 1e+19, 1e+20, 1e+21], "seebeck_coefficient_microvolt_per_K": {"300 K": [820, 622, 424, 229], "600 K": [880, 681, 483, 285], "900 K": [909, 710, 512, 313]}, "seebeck_coefficient_with_scattering_by_density_of_states_microvolt_per_K": {"300 K": [748, 550, 354, 173], "600 K": [849, 650, 452, 258], "900 K": [895, 697, 499, 302]}, "seebeck_coefficient_by_axis_microvolt_per_K": {"a": {"300 K": [824, 625, 427, 231], "600 K": [872, 674, 476, 276], "900 K": [897, 699, 500, 301]}, "c": {"300 K": [806, 608, 411, 220], "600 K": [905, 706, 508, 313], "900 K": [942, 744, 545, 348]}}, "conductivity_over_relaxation_time_1e18_per_ohm_m_s": {"300 K": [0.0021, 0.021, 0.21, 1.9], "600 K": [0.0013, 0.013, 0.13, 1.3], "900 K": [0.001, 0.01, 0.1, 0.97]}, "conductivity_over_relaxation_time_by_axis_1e18_per_ohm_m_s": {"a": {"300 K": [0.0025, 0.025, 0.24, 2.3], "600 K": [0.0016, 0.016, 0.16, 1.5], "900 K": [0.0011, 0.011, 0.11, 1.1]}, "c": {"300 K": [0.0013, 0.013, 0.13, 1.2], "600 K": [0.0009, 0.009, 0.09, 0.88], "900 K": [0.00078, 0.0078, 0.078, 0.77]}}, "fermi_level_below_the_valence_band_top_eV": {"300 K": [-0.19, -0.13, -0.07, 0.0], "600 K": [-0.43, -0.31, -0.19, -0.07], "900 K": [-0.69, -0.52, -0.34, -0.15]}, "conductivity_mass_in_electron_masses": {"300 K": [13, 14, 14, 15], "600 K": [21, 21, 21, 22], "900 K": [28, 28, 28, 29]}, "seebeck_mass_in_electron_masses": {"300 K": [13, 13, 13, 12], "600 K": [9.9, 9.9, 9.9, 9.7], "900 K": [8.3, 8.3, 8.3, 8.1]}, "highest_power_factor_over_relaxation_time_1e10_W_per_m_K2_s": {"300 K": 10, "600 K": 10, "900 K": 9.5}, "doping_at_that_power_factor_per_cm3": {"300 K": 1e+21, "600 K": 1e+21, "900 K": 1e+21}, "seebeck_coefficient_at_that_power_factor_microvolt_per_K": {"300 K": 229, "600 K": 285, "900 K": 313}, "gap_of_these_bands_eV": 4.7}, "structure": {"origin_choice": 2, "cell": {"a": 5.89, "c": 12.98}, "sites": [["Rb", "4a", 0, 0.25, 0.125], ["Re", "4b", 0, 0.25, 0.625], ["O", "16f", 0.1181, 0.0399, 0.7012]], "relaxed_in": "r²SCAN", "starting_structure": "a calculated one from the Materials Project"}, "ground_state": {"method": "r²SCAN", "program": "dft", "energy_above_hull_meV_per_atom": 0, "magnetic_order": "none"}, "notes_on_the_results": {"notes": ["The holes are so heavy that they may hop rather than move in bands, which the calculation assumes.", "The bands have a gap of 4.70 eV, against a gap of 4.73 eV without spin–orbit coupling.", "Within 0.3 eV of their top, the valence bands have maxima at Γ (one valley), at Γ (one valley, 0.02 eV lower), at a point near k = (0, 0, 0.64) (2 valleys, 0.09 eV lower), at the zone-boundary point k = (0, 0, 1) (one valley, 0.13 eV lower) and further off at other points. Here k is in the reciprocal axes of the conventional cell. Valleys with a barrier of under 15 meV between them count as one.", "The highest power factor is sought among the dopings of 10¹⁷ to 10²¹ per cm³ that give the coefficient the carriers' own sign, and leave the Fermi level within 0.5 eV of the gap. At 300, 600 and 900 K it is still rising at one of those limits."]}, "run_times": {"this_property": ["r²SCAN+SOC single point with band energies (12 atoms, 4×4×4 k-mesh, bands at 34 k-points): 29 s on 4 vCPUs (Intel Xeon 6975P-C).", "r²SCAN+SOC single point with band energies (12 atoms, 4×4×4 k-mesh, bands at 41 k-points): 12 s on 16 vCPUs (AMD EPYC).", "BoltzTraP2, band interpolation and Boltzmann transport (12 atoms, 15 bands, 51 irreducible k-points): 6 s on 4 vCPUs (AMD EPYC).", "BoltzTraP2, band interpolation and search for valleys (12 atoms, 15 bands, 51 irreducible k-points): 3 s on 4 vCPUs (Intel Xeon).", "Together these used 5.7 vCPU-minutes."]}}